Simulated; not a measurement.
{"formula": "Ni2CoV3(PO4)6", "space_group": "P1", "property": "effective masses", "method": {"name": "r²SCAN+U without spin–orbit coupling or phonons, as the bare bands' conductivity masses, averaged over each edge's carriers at 300 K", "program": "The DFT code and BoltzTraP2 26.3.1"}, "notes": ["A carrier's mass is the harmonic mean over directions.", "The distance to the next band is the least at one k-point, among the states within 0.1 eV of the edge.", "A density-of-states mass is that of one band with both spins which would hold as many carriers.", "The moments are held in their order, which a real crystal may have lost at 300 K. Another order, even of nearly the same energy, can halve or double a heavy mass.", "Values are capped at 50 mₑ. A heavier mass is only rough, and the interpolation's noise can make it far too light.", "These masses can depend strongly on the U, and with the same U two codes differed by a quarter in one of our tests. Real carriers in such a crystal may hop as small polarons, which are left out.", "Coordinates of k are in the reciprocal axes of the conventional cell.", "The remaining notes are on the crystal's structure and ground state.", "In our tests on oxides, the gap in r²SCAN with a U missed measured ones by 0.5 eV on average, and was about as often too wide as too narrow.", "r²SCAN+U can choose the wrong magnetic order, or give one to a crystal that really has none.", "With a U, an order of the d orbitals can distort a crystal far more than it really does."], "caution": "Some of these results are doubtful; see the notes after them.", "structure": {"cell": {"a": 8.324, "b": 8.331, "c": 8.331, "alpha": 61.52, "beta": 61.56, "gamma": 61.49}, "sites": [["Ni", "1a", 0, 0, 0], ["Ni", "1a", 0.4988, 0.4998, 0.5005], ["Co", "1a", 0.858, 0.8622, 0.8628], ["V", "1a", 0.1429, 0.1434, 0.1429], ["V", "1a", 0.3565, 0.3569, 0.3582], ["V", "1a", 0.6447, 0.6456, 0.6447], ["P", "1a", 0.0467, 0.4572, 0.7543], ["P", "1a", 0.2531, 0.9576, 0.5434], ["P", "1a", 0.4565, 0.7532, 0.0481], ["P", "1a", 0.5424, 0.2553, 0.9577], ["P", "1a", 0.7541, 0.0462, 0.4562], ["P", "1a", 0.9562, 0.5428, 0.2551], ["O", "1a", 0.0206, 0.6112, 0.8143], ["O", "1a", 0.0571, 0.2568, 0.9154], ["O", "1a", 0.0968, 0.96, 0.736], ["O", "1a", 0.1105, 0.4829, 0.3416], ["O", "1a", 0.186, 0.9985, 0.3804], ["O", "1a", 0.2464, 0.4276, 0.5919], ["O", "1a", 0.2566, 0.9149, 0.0572], ["O", "1a", 0.3404, 0.1112, 0.4836], ["O", "1a", 0.3808, 0.1869, 0.9975], ["O", "1a", 0.4133, 0.7575, 0.5577], ["O", "1a", 0.4274, 0.5907, 0.2474], ["O", "1a", 0.4822, 0.3414, 0.1121], ["O", "1a", 0.5001, 0.6891, 0.8809], ["O", "1a", 0.556, 0.4157, 0.7579], ["O", "1a", 0.591, 0.2454, 0.4291], ["O", "1a", 0.6096, 0.8137, 0.024], ["O", "1a", 0.6888, 0.8798, 0.4986], ["O", "1a", 0.7362, 0.1, 0.9586], ["O", "1a", 0.7564, 0.5563, 0.4157], ["O", "1a", 0.8159, 0.0178, 0.6101], ["O", "1a", 0.8802, 0.4995, 0.6895], ["O", "1a", 0.9148, 0.0567, 0.2562], ["O", "1a", 0.9566, 0.7368, 0.1002], ["O", "1a", 0.9967, 0.3813, 0.1865]], "relaxed_in": "r²SCAN+U (U = 2.4 eV on Ni, 2.3 eV on Co and 1 eV on V)", "starting_structure": "a calculated one from the Materials Project"}, "values": {"electron_mass_mₑ": 32, "electron_masses_by_direction_mₑ": {"at 23° from b": 29, "at 8° from a": 34, "at 9° from the normal to the ab plane": 35}, "electron_density_of_states_mass_mₑ": 19, "effective_density_of_conduction_states_at_300_K_per_cm3": 2.1e+21, "conduction_bottom_at": "Γ", "distance_to_the_next_conduction_band_of_its_spin_eV": 0.0, "distance_to_the_conduction_bottom_of_the_other_spin_eV": 0.0, "hole_mass_mₑ": "over 50", "hole_masses_by_direction_mₑ": {"at 12° from b": "over 50", "at 17° from a": "over 50", "at 4° from the normal to the ab plane": "over 50"}, "hole_density_of_states_mass_mₑ": 13, "effective_density_of_valence_states_at_300_K_per_cm3": 1.2e+21, "valence_top_at": "near k = (0.29, 0.62, 0.48)", "distance_to_the_next_valence_band_of_its_spin_eV": 0.22, "distance_to_the_valence_top_of_the_other_spin_eV": 0.59}, "ground_state": {"method": "r²SCAN+U", "program": "dft", "energy_above_hull_meV_per_atom": 37, "magnetic_order": "ferrimagnetic", "kind_of_order_is_decided_in_this_method": false}, "notes_on_the_results": {"notes": ["Holes, whose edge lies at a point near k = (0.29, 0.62, 0.48): 68 mₑ at 12° from b, 140 at 17° from a and 320 at 4° from the normal to the ab plane, with a harmonic mean of 120. Their density-of-states mass, that of one band with both spins which would hold as many carriers as all their valleys do, is 13.2 mₑ. At the edge's own wavevector, the next band of its spin lies 0.25 eV lower. Among the states within 0.1 eV of the edge, that vertical distance falls to about 0.22 eV. The other spin's edge lies about 0.59 eV lower.", "The gap of these bands, 0.58 eV, is well under HSE06's, 1.37, but HSE06 can overstate the gaps of such compounds, so either may be the nearer.", "The real crystal may be a metal, without these band edges.", "The remaining notes are on the crystal's structure and ground state.", "The crystal's structure is within 0.1 Å of space group R3.", "The crystal's relaxation began in space group R3 with 36 atoms in the primitive cell, and didn't keep that symmetry.", "The magnetic order is undecided, since the lowest states are too close to rank with confidence."], "on_the_method": {"known_error": "We have no test on magnets or on bands as narrow as its electrons' and holes', whose masses depend strongly on the functional and the U, and whose real carriers often hop as small polarons."}}, "run_times": {"this_property": ["r²SCAN+U single point with band energies, 5 runs (36 atoms, 144 k-points, spin-polarised): from 1.9 min (bands at 2 k-points) to 6.6 min (bands at 320 k-points) on 16 vCPUs (AMD EPYC), summing to 23 min.", "BoltzTraP2, band interpolation and Boltzmann transport (36 atoms, 8 bands, 297 irreducible k-points): 3 s on 4 vCPUs (AMD EPYC).", "Together these used 6.0 vCPU-hours."]}}